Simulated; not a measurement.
{"material": "amorphous Sc₀.₆La₀.₄O₁.₅ on Si", "family": "amorphous insulators on silicon, germanium and other cubic channels", "design": {"channel": "Si", "host": "Sc", "guest": "La", "share": 0.4, "nitrogen": 0}, "what": "band alignment of amorphous Sc₀.₆La₀.₄O₁.₅ and Si(001), as the mean of 10 stacks", "method": "A stack is periodic, with two abrupt interfaces on Si(001), and has no native oxide, interlayer, hydrogen or fixed charge. The insulator has just enough extra anions to take the electrons of the faces' cut bonds. The insulator was melted and quenched between the faces by the learned potential PET-MAD, with every mass set to 25 u, under restraints that keep the channel whole, its back bonds free of anions, the anions apart and the film unpolarised. Then r²SCAN relaxed it for up to about eight steps at one k-point, with the channel's inner planes held, and lined up the two sides by the potentials at their atoms. The insulator's edges are medians over 6 cells of the glass alone, which PET-MAD quenched and r²SCAN relaxed. They are from PBE0 with 1/ε∞ of exact exchange, in one snapshot of PET-MAD's zero-point and 300 K vibrations. The channel's edges are HSE06's at r²SCAN's lattice, with the valence edge raised as spin–orbit coupling raises r²SCAN's. The code is our DFT code, but for the channel's lattice and spin–orbit shift and the glass's ε∞, which are VASP's. The optical permittivity is from r²SCAN in VASP.", "check_against_measurements": {"summary": "This method failed its check, against internal photoemission from one group on 12 channels and photoemission from seven groups on silicon. Between channels, a change in the insulator's conduction edge over the channel's valence edge was 0.68 eV off (root mean square), where 0.5 was allowed and predicting no change gives 0.70. A change of insulator was 0.69 eV off for electrons, against 0.64, and 0.87 for holes, against 0.92. Without silica, both were about twice as far off as predicting no change. Against internal photoemission, the conduction edges of insulators other than silica lay 0.5 eV too low on silicon, on average, and 0.5 eV too high on germanium. Barriers for holes were 0.7 eV too high on average, and Al₂O₃'s and HfO₂'s on silicon 0.9 to 2.3 eV too high. Nine of the alloy channels weren't compared, SiGe among them. The channel's gap, which the barrier for electrons subtracts, is unchecked, as are the density, the permittivity and the bonds.", "properties": {}}, "caveats": ["The potential feels no long-range field, and it sets where the ions near the interface end up, and so the interface's dipole. Melting eight pairs again in r²SCAN moved their mean barriers by up to 0.7 eV, and the standard errors leave that out.", "A stack has a gap if r²SCAN gives it over 0.3 eV at its one k-point. The others are averaged in, and the mean is unsound if they are the majority.", "By our own rule, a cell is partly crystallised if its cations' strongest Bragg peak is over half a perfect crystal's. Glassy ones have 0.15 to 0.4 of it, and some lie between.", "The hybrid's gaps of these glasses can miss those of real films by about 2 eV either way. Silica's is 9.9 eV against a measured 8.9 (Afanas'ev and Stesmans, 2000)."], "against_photoemission": "This very pair wasn't compared. In the check's LaScO₃ on Si, the insulator's conduction edge over the channel's valence edge is 0.18 eV below one group's measured value, and the barrier for holes is within 0.1 eV of what follows from that group's gap of the insulator. This design may miss by another amount.", "percent_of_stacks_with_a_gap": 90.0, "channel_gap_ev": 1.117, "values": {"electron_barrier_ev": 1.966, "hole_barrier_ev": 2.535, "insulator_gap_ev": 5.618, "density_g_cm3": 4.844, "optical_permittivity": 4.187}, "standard_errors_of_sampling": {"electron_barrier_ev": 0.118, "hole_barrier_ev": 0.115, "insulator_gap_ev": 0.105, "density_g_cm3": 0.031, "optical_permittivity": 0.023}, "standard_deviation_between_stacks_ev": 0.319, "with_the_glass_edges_from": {"r2scan": {"electron_barrier_ev": 1.385, "hole_barrier_ev": 1.711}, "hse06": {"electron_barrier_ev": 1.766, "hole_barrier_ev": 2.383}, "dielectric_dependent_pbe0_at_rest": {"electron_barrier_ev": 2.09, "hole_barrier_ev": 2.714}}, "partly_crystallised_but_counted_with_the_rest": {"stacks": "0 of 10", "cells_of_the_glass": "0 of 6"}, "definitions": "The barrier for holes is the channel's valence edge less the insulator's, and that for electrons is the insulator's conduction edge less the channel's. By our own rule, the glass's valence edge passes over one filled level for every 20 anions, which in oxides usually puts it 0.2 to 0.7 eV under the highest, and with nitrogen can put it further. Its conduction edge passes over up to as many empty levels that are spread over fewer than ten atoms.", "run_times": ["r²SCAN and HSE06 on the channel's crystal in our DFT code (8 atoms): 26 s on 16 vCPUs (Intel Xeon).", "melt, quench and vibrations of the glass with PET-MAD, 6 runs (100 atoms): 1,692 to 2,012 s each on 4 vCPUs (AMD EPYC).", "r²SCAN relaxation of the glass in our DFT code, 6 runs (100 atoms): 200 to 399 s each on 16 vCPUs (AMD EPYC, Intel Xeon).", "levels of the glass in our DFT code, once with HSE06 and twice with dielectric-dependent PBE0, 6 runs (100 atoms): 235 to 506 s each on 16 vCPUs (AMD EPYC, Intel Xeon).", "melt and quench of the insulator on the channel with PET-MAD, 10 runs (214 atoms): 553 to 5,271 s each on 16 vCPUs (AMD EPYC, Intel Xeon).", "r²SCAN relaxation of the stack in our DFT code, 10 runs (214 atoms): 145 to 315 s each on 16 vCPUs (AMD EPYC, Intel Xeon)."]}